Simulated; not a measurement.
{"formula": "Zr3Ir", "space_group": "I-42m", "property": "relaxed structure and formation energy", "method": {"name": "r²SCAN", "program": "dft", "known_error": "On alloys and other crystals with few anions or none in our tests, it missed measured formation enthalpies by 0.05 eV per atom and volumes by 1.5% on average. Its competing phases and elements may have used one too. Put on one zero, their energies agreed within 0.13 meV per atom in nine of ten, but about one magnetic run in fifty ended in another state."}, "notes": ["A learned potential took the relaxation's first steps, and DFT finished it. No distortion of lower symmetry was looked for, except any that an order of spins or orbitals brings, so the crystal may be unstable against one.", "The values with spin–orbit coupling rest on a further run, with no atom moved and the spins started along c. All the others leave it out.", "The hull is built from a list of measured and predicted phases of these elements, in the same method. Most of those were relaxed by a learned potential and then loosely by DFT, which in a few left the potential's cell as it was.", "In our tests the cohesive energies of 22 transition metals missed by 0.4 eV per atom on average, and a compound carries its elements' errors in proportion.", "The states at the Fermi level are averaged over about 0.1 eV.", "A label such as Zr1 counts that element's sites, in the structure's order.", "The formation energy is relative to ω-Zr (lower in r²SCAN than its usual form) and fcc Ir."], "caution": "Some of these results are doubtful; see the notes after them.", "values": {"formation_energy_eV_per_atom": -0.573, "energy_above_hull_meV_per_atom": 1, "cohesive_energy_eV_per_atom": 6.62, "band_gap_eV": 0.0, "states_at_fermi_level_per_eV_per_atom": 1.0, "unenhanced_sommerfeld_coefficient_mJ_per_K2_per_mol_of_atoms": 2.36, "density_g_per_cm3": 9.3, "volume_Å3_per_atom": 20.79, "magnetic_order": "ferromagnetic", "kind_of_order_is_decided_in_this_method": true, "net_moment_μB_per_formula_unit": 0.25, "formation_energy_with_spin_orbit_eV_per_atom": -0.577, "band_gap_with_spin_orbit_eV": 0.0, "states_at_fermi_level_with_spin_orbit_per_eV_per_atom": 1.02, "dimensions_of_bonding": 3, "is_polar": false, "nearest_neighbours_Å": {"Zr–Ir": 2.73}, "neighbours": {"Zr1": "4 Ir (2 at 2.73 and 2 at 2.95 Å) and 11 Zr at 3.10 to 3.63 Å", "Zr2": "2 Ir at 2.79 Å and 12 Zr at 2.92 to 3.64 Å", "Zr3": "2 Ir at 2.78 Å and 11 Zr at 3.03 to 3.53 Å [2 more Ir at 3.49 Å]", "Ir": "8 Zr at 2.73 to 2.95 Å"}, "lowest_mixture_of_other_formulas": [{"formula": "Zr2Ir", "space_group": "Pnma", "share_of_atoms": 0.75, "formation_energy_eV_per_atom": -0.765, "structure_is_from": "Alexandria"}, {"formula": "Zr", "share_of_atoms": 0.25}], "energy_above_that_mixture_meV_per_atom": 1}, "measured": ["Measured at an unlisted temperature: a = 10.788 Å and c = 5.662 Å (Acta Crystallographica C 41, 820, 1985; COD 2020030). The relaxed volume is 0.9% larger. In the measured cell, the relaxed fractional coordinates put every atom within 0.02 Å of its measured place.", "The measured electron–phonon coupling is 0.56, by McMillan's formula, from the critical and Debye temperatures, on a polycrystal (Sajilesh et al., arXiv:1909.02216, 2019).", "The measured superconducting critical temperature is 2.31 K, from the heat capacity, on a polycrystal (Sajilesh et al., arXiv:1909.02216, 2019).", "The measured Sommerfeld coefficient is 17.9 mJ/K² per mole of formula units, from the heat capacity, on a polycrystal (Shang et al., arXiv:1901.01414, 2019).", "Measured: Sommerfeld coefficient 4.47 mJ/(K² mol of atoms) (from the heat capacity, on a polycrystal).", "Measured: volume 20.59 Å³/atom (diffraction)."], "structure": {"cell": {"a": 10.765, "c": 5.739}, "sites": [["Zr", "8f", 0.354, 0, 0], ["Zr", "8i", 0.096, 0.096, 0.2388], ["Zr", "8i", 0.2053, 0.2053, 0.7446], ["Ir", "8g", 0.2922, 0, 0.5]], "relaxed_in": "r²SCAN", "before_relaxation": {"source": "a measured one from the Crystallography Open Database", "space_group": "I-42m", "cell": {"a": 10.788, "c": 5.662}, "sites": [["Zr", "8f", 0.3544, 0, 0], ["Zr", "8i", 0.0952, 0.0952, 0.239], ["Zr", "8i", 0.206, 0.206, 0.7464], ["Ir", "8g", 0.2919, 0, 0.5]]}}, "notes_on_the_results": {"notes": ["Learned potentials relaxed some other structures of this formula and put them higher, and DFT didn't calculate them, so one may still be lower. The nearest are in space groups Cmcm and Pm-3n, and are estimated to lie about 50 and 75 meV per atom higher.", "The relaxed crystal is itself among the listed phases, one from the Materials Project, and the Materials Project or the COD lists a sample in its space group.", "DFT often gives a metal weak moments that the real one lacks, so this one's may not be real."]}, "run_times": {"relaxation_and_ground_state": ["r²SCAN single point, 2 runs (16 atoms): 30 s (160 k-points, light settings) and 36 s (32 k-points, spin-polarised) on 4 vCPUs (AMD EPYC).", "r²SCAN single point, 11 runs (16 atoms): from 12 s to 98 s (both of those: 160 k-points, spin-polarised, light settings) on 16 vCPUs (AMD EPYC), summing to 5.5 min.", "r²SCAN relaxation (16 atoms, 160 k-points, spin-polarised, 6 steps): 92 s on 16 vCPUs (Intel Xeon).", "r²SCAN single point with band energies (16 atoms, 320 k-points, bands at 82 k-points, spin-polarised): 67 s on 16 vCPUs (AMD EPYC).", "r²SCAN single point with density of states (16 atoms, 81 k-points, 648-point k-mesh for the density of states, spin-polarised): 41 s on 16 vCPUs (AMD EPYC).", "r²SCAN+SOC single point with density of states (16 atoms, 81 k-points, 648-point k-mesh for the density of states): 8.4 min on 16 vCPUs (AMD EPYC).", "Together these used 4.7 vCPU-hours."]}}